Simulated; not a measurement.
{"formula": "Sc0.5Ti0.5Pd2In", "space_group": "Fm-3m", "property": "random alloy", "of": {"alloy": "Sc1-xTixPd2In", "x": 0.5}, "method": {"name": "r²SCAN on a special quasirandom cell of 64 atoms, at 0 K and without the entropy of mixing", "program": "The DFT code, and icet 4.0 for the arrangement", "known_error": "We have no test on such alloys, and in our tests on eight alloys of two metals, the mixing energy missed the measured or fitted one by 17 meV per atom on average, and by 48 in Cu–Au."}, "notes": ["Neither end member was found to have moments, and the cell was calculated without spin.", "The distances are means over each shared site's 8 nearest atoms."], "structure": {"cell": {"a": 6.467}, "sites": [[{"Sc": 0.5, "Ti": 0.5}, "4a", 0, 0, 0], ["Pd", "8c", 0.25, 0.25, 0.25], ["In", "4b", 0.5, 0.5, 0.5]], "relaxed_in": "r²SCAN", "starting_structure": "one between the relaxed ScPd2In and Pd2TiIn, both begun in the structure of ScPd2In, which is a calculated one from the Materials Project"}, "values": {"mixing_energy_meV_per_atom": -3.3, "interaction_parameter_eV_per_shared_site": -0.052, "formation_energy_eV_per_atom": -0.754, "density_g_per_cm3": 9.19, "volume_Å3_per_atom": 16.9, "volume_above_vegards_law_percent": 0.0, "mean_nearest_neighbour_distances_Å": {"Sc–Pd": 2.84, "Ti–Pd": 2.76}}, "ground_state": {"method": "r²SCAN", "program": "dft", "energy_above_hull_meV_per_atom": 0}, "notes_on_the_results": {"notes": ["By a learned potential, Pd2TiIn would distort in this structure and gain 11 meV per atom. Its energy and volume leave that out, while the alloy's cell was free to distort, so the mixing energy may be too low, and the departure from Vegard's law may be the distortion's.", "The mixing energy takes the end members on the cell's own k-points, and would be −3.4 meV per atom with them on their usual meshes. In our tests on small cells of metals, the k-points left errors of up to 4 meV per atom in the mixing energy.", "The structure is the supercell's average, in ScPd2In's symmetry, and the atoms lie up to 0.17 Å from its sites. A learned potential took the relaxation's first steps, and DFT finished it.", "The formation energy is relative to hcp Sc (ferromagnetic in r²SCAN, unlike the real metal; the moments lower that metal by about 40 meV per Sc atom), ω-Ti (lower in r²SCAN than its usual form), fcc Pd (ferromagnetic in r²SCAN, unlike the real metal; the moments lower that metal by about 10 meV per Pd atom) and tetragonal In."]}, "run_times": {"this_property": ["r²SCAN single point, 7 runs: from 4 s (4 atoms, 8×8×8 k-mesh, light settings) to 9 s (8 atoms, 256 k-points, spin-polarised, light settings) on 4 vCPUs (AMD EPYC), summing to 45 s.", "r²SCAN relaxation, 2 runs (4 atoms, 4 steps): 8 s (8×8×8 k-mesh) and 13 s (15×15×15 k-mesh) on 4 vCPUs (AMD EPYC).", "r²SCAN single point with band energies (4 atoms, 9×9×9 k-mesh, bands at 108 k-points): 6 s on 4 vCPUs (AMD EPYC).", "The learned potential PET-MAD, first guess at the structure, which DFT may not use (4 atoms): 19 s on 4 vCPUs (AMD EPYC).", "r²SCAN single point, 12 runs: from 4 s (4 atoms, 8×8×8 k-mesh, light settings) to 17 s (8 atoms, 256 k-points, spin-polarised, light settings) on 4 vCPUs (AMD EPYC), summing to 99 s.", "r²SCAN single point, 3 runs: from 18 s (4 atoms, 1,536 k-points) to 3.1 min (64 atoms, 96 k-points) on 16 vCPUs (AMD EPYC), summing to 3.8 min.", "r²SCAN relaxation, 3 runs (4 atoms, 4 steps): from 9 s (8×8×8 k-mesh, spin-polarised) to 15 s (15×15×15 k-mesh) on 4 vCPUs (AMD EPYC), summing to 34 s.", "r²SCAN relaxation (64 atoms, 48 k-points, 2 steps): 3.6 min on 16 vCPUs (AMD EPYC).", "r²SCAN single point with band energies (4 atoms, 9×9×9 k-mesh, bands at 132 k-points): 8 s on 4 vCPUs (AMD EPYC).", "The learned potential PET-MAD, relaxations of the shaken end members, with the choice of their supercell (64 atoms): 1.7 min on 4 vCPUs (AMD EPYC).", "icet and the learned potential PET-MAD, search for a special quasirandom structure, and its relaxation to start DFT from (64 atoms): 1.8 min on 4 vCPUs (AMD EPYC).", "r²SCAN relaxation, unconverged (64 atoms, 48 k-points, 6 steps): 7.2 min on 16 vCPUs (AMD EPYC).", "Together these used 4.4 vCPU-hours.", "Its runs, timed or not, include those on its pure end members."]}}